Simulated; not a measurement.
{"formula": "KFe(SO4)F", "space_group": "C2/c", "property": "band gap", "method": {"name": "HSE06, without phonons or spin–orbit coupling", "program": "dft", "known_error": "In our tests on 44 magnetic insulators of 3d metals, HSE06 missed the measured gap, mostly an edge of absorption, by 0.7 eV on average, and was usually too wide."}, "notes": ["Whether the gap is direct is judged in the zone of the magnetic cell, which is twice as large as the crystal's primitive cell and folds its bands.", "Excitations within a partly filled d shell can absorb light far below this gap.", "The remaining notes are on the crystal's structure and ground state.", "r²SCAN+U can choose the wrong magnetic order, or give one to a crystal that really has none."], "structure": {"cell": {"a": 13.841, "b": 8.562, "c": 14.955, "beta": 91.49}, "sites": [["K", "8f", 0.1262, 0.1159, 0.4178], ["K", "8f", 0.1298, 0.3682, 0.9486], ["Fe", "4e", 0, 0.4226, 0.25], ["Fe", "4e", 0, 0.8282, 0.25], ["Fe", "8f", 0.2488, 0.3781, 0.2475], ["S", "8f", 0.1087, 0.1214, 0.1432], ["S", "8f", 0.1354, 0.3669, 0.6143], ["O", "8f", 0.0436, 0.0152, 0.6538], ["O", "8f", 0.0486, 0.2637, 0.1498], ["O", "8f", 0.055, 0.371, 0.6808], ["O", "8f", 0.0918, 0.3583, 0.5246], ["O", "8f", 0.1545, 0.1144, 0.0561], ["O", "8f", 0.185, 0.1222, 0.217], ["O", "8f", 0.1936, 0.4884, 0.1249], ["O", "8f", 0.198, 0.2302, 0.6321], ["F", "8f", 0.1291, 0.4183, 0.3139], ["F", "8f", 0.1342, 0.1629, 0.8199]], "relaxed_in": "r²SCAN+U (U = 2.5 eV on Fe)", "starting_structure": "a calculated one from the Materials Project"}, "values": {"band_gap_eV": 4.12, "gap_type": "direct", "least_direct_gap_eV": 4.12, "sizes_of_the_largest_moments_within_atomic_spheres_μB": {"Fe": 3.48}}, "ground_state": {"method": "r²SCAN+U", "program": "dft", "energy_above_hull_meV_per_atom": 0, "band_gap_eV": 3.37, "magnetic_order": "antiferromagnetic"}, "run_times": {"this_property": ["HSE06 single point (128 atoms, 4 k-points, spin-polarised): 3.0 min on 32 vCPUs (AMD EPYC)."]}}